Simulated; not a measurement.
{"formula": "Zn2Ge2As3P", "space_group": "C2", "property": "Seebeck coefficient against doping and temperature", "of": {"carriers": "electrons"}, "method": {"name": "Boltzmann equation at a constant relaxation time, on HSE06's bands with spin–orbit coupling, as our own script fitted them to its levels and r²SCAN's", "program": "The DFT code and BoltzTraP2 26.3.1", "known_error": "In our tests on 16 doped crystals with gaps under 1 eV in r²SCAN, it missed 66 measured coefficients by 20 μV/K in the median, and nine in ten by under 70."}, "notes": ["BoltzTraP2 interpolated the bands from 613 k-points that symmetry leaves distinct, and misses further points near the edges by about 2 meV.", "Each mass is that of one parabolic band with as many electrons and the same conductivity or Seebeck coefficient.", "The values without an axis are for grains of all orientations side by side. In so low a symmetry the axes are the conductivity's principal ones, which are found anew at each doping and temperature.", "While one sign of carrier conducts, the coefficient depends on how the relaxation time changes with energy, and not on its length. The second set of values has scattering in proportion to the density of states, which in doped crystals missed measurements by more, nearly always falling short, and sometimes had the wrong sign.", "Doping only moves the Fermi level in the static crystal's bands, which is crude at 10²¹ per cm³. Phonon drag and polarons are left out, and whether the crystal can be so doped or so heated isn't calculated."], "structure": {"cell": {"a": 12.393, "b": 5.625, "c": 5.605, "beta": 116.63}, "sites": [["Zn", "4c", 0.1208, 0, 0.8612], ["Ge", "4c", 0.1236, 0.4862, 0.3786], ["As", "2a", 0, 0.7392, 0], ["As", "4c", 0.2499, 0.2404, 0.2488], ["P", "2b", 0, 0.2484, 0.5]], "relaxed_in": "r²SCAN", "starting_structure": "a calculated one from the Open Quantum Materials Database"}, "values": {"net_doping_per_cm3": [1e+18, 1e+19, 1e+20, 1e+21], "seebeck_coefficient_microvolt_per_K": {"300 K": [-297, -184, -95, -41], "600 K": [-504, -321, -175, -78], "900 K": [-608, -414, -240, -110]}, "seebeck_coefficient_with_scattering_by_density_of_states_microvolt_per_K": {"300 K": [-143, -4, -32, -8], "600 K": [-297, -119, -44, -10], "900 K": [-405, -215, -78, -18]}, "seebeck_coefficient_by_axis_microvolt_per_K": {"best conducting": {"300 K": [-307, -188, -90, -41], "600 K": [-502, -317, -168, -78], "900 K": [-602, -407, -232, -115]}, "second": {"300 K": [-300, -187, -95, -40], "600 K": [-506, -323, -174, -79], "900 K": [-609, -414, -239, -111]}, "third": {"300 K": [-282, -175, -102, -41], "600 K": [-504, -325, -184, -79], "900 K": [-616, -423, -249, -104]}}, "conductivity_over_relaxation_time_1e18_per_ohm_m_s": {"300 K": [0.23, 1.7, 13, 93], "600 K": [0.15, 1.4, 12, 89], "900 K": [0.12, 1.2, 11, 83]}, "conductivity_over_relaxation_time_by_axis_1e18_per_ohm_m_s": {"best conducting": {"300 K": [0.24, 2.0, 15, 95], "600 K": [0.17, 1.6, 13, 90], "900 K": [0.13, 1.3, 12, 83]}, "second": {"300 K": [0.22, 1.7, 14, 92], "600 K": [0.15, 1.4, 13, 89], "900 K": [0.12, 1.2, 11, 83]}, "third": {"300 K": [0.22, 1.5, 12, 91], "600 K": [0.14, 1.3, 11, 88], "900 K": [0.11, 1.1, 10, 82]}}, "undoped_seebeck_coefficient_microvolt_per_K": {"900 K": -315}, "undoped_seebeck_coefficient_with_scattering_by_density_of_states_microvolt_per_K": {"900 K": -546}, "undoped_seebeck_coefficient_by_axis_microvolt_per_K": {"best conducting": {"900 K": -368}, "second": {"900 K": -335}, "third": {"900 K": -240}}, "undoped_conductivity_over_relaxation_time_1e18_per_ohm_m_s": {"900 K": 0.0019}, "undoped_conductivity_over_relaxation_time_by_axis_1e18_per_ohm_m_s": {"best conducting": {"900 K": 0.002}, "second": {"900 K": 0.0019}, "third": {"900 K": 0.0019}}, "undoped_carriers_of_each_sign_per_cm3": {"900 K": 1e+16}, "fermi_level_above_the_conduction_band_bottom_eV": {"300 K": [0.0, 0.08, 0.19, 0.43], "600 K": [-0.11, 0.01, 0.16, 0.41], "900 K": [-0.27, -0.09, 0.11, 0.38]}, "conductivity_mass_in_electron_masses": {"300 K": [0.12, 0.16, 0.21, 0.3], "600 K": [0.19, 0.2, 0.23, 0.32], "900 K": [0.23, 0.24, 0.25, 0.34]}, "seebeck_mass_in_electron_masses": {"300 K": [0.21, 0.39, 0.73, 1.4], "600 K": [0.54, 0.6, 0.83, 1.4], "900 K": [0.81, 0.84, 0.97, 1.3]}, "highest_power_factor_over_relaxation_time_1e10_W_per_m_K2_s": {"300 K": 16, "600 K": 55, "900 K": 100}, "doping_at_that_power_factor_per_cm3": {"300 K": 7e+20, "600 K": 8e+20, "900 K": 8e+20}, "seebeck_coefficient_at_that_power_factor_microvolt_per_K": {"300 K": -48, "600 K": -86, "900 K": -119}, "with_a_coefficient_of_at_least_100_microvolt_per_K": {"highest_power_factor_over_relaxation_time_1e10_W_per_m_K2_s": {"300 K": 12, "600 K": 54}, "doping_at_that_power_factor_per_cm3": {"300 K": 9e+19, "600 K": 5e+20}, "seebeck_coefficient_at_that_power_factor_microvolt_per_K": {"300 K": -101, "600 K": -101}}, "gap_of_these_bands_eV": 1.3}, "ground_state": {"method": "r²SCAN", "program": "dft", "energy_above_hull_meV_per_atom": 3, "magnetic_order": "none"}, "notes_on_the_results": {"notes": ["The bands are r²SCAN's, corrected by a fit to HSE06's own levels at 42 k-points. Near the edges the fit misses a point that is left out of it by about 4 meV, on average.", "The bands have a gap of 1.30 eV, against a gap of 0.85 eV in r²SCAN with spin–orbit coupling.", "Within 0.3 eV of their bottom, the conduction bands have minima at Γ (one valley), at the zone-boundary point k = (0.5, 0.5, −0.5) (2 valleys, 0.08 eV higher), at the zone-boundary point k = (0.5, 0.5, −0.5) (2 valleys, 0.15 eV higher) and at a point near k = (1, 0.14, 0) (2 valleys, 0.29 eV higher). Here k is in the reciprocal axes of the conventional cell. Valleys with a barrier of under 15 meV between them count as one.", "The undoped values hang on the gap, and the coefficient above all on the assumption that electrons and holes have the same relaxation time. At 900 K they hold only for a perfect crystal, since a real one's defects can outnumber so few carriers. At 300 and 600 K the gap is too wide for the sums to give them.", "The highest power factor is sought among the dopings of 10¹⁷ to 10²¹ per cm³ that give the coefficient the carriers' own sign, and leave the Fermi level within 0.5 eV of the gap. At 300 and 600 K its coefficient is under 100 μV/K in size, so the carriers' own conduction of heat would leave a poor thermoelectric.", "The remaining notes are on the crystal's structure and ground state.", "At its size, the gap in r²SCAN is typically 20 to 40% too narrow, by our tests, and can be under half the real one."]}, "run_times": {"this_property": ["r²SCAN+SOC single point with band energies, 10 runs (8 atoms, 120 k-points): from 15 s (bands at 7 k-points) to 45 s (bands at 131 k-points) on 16 vCPUs (AMD EPYC), summing to 5.0 min.", "Gaussian-process model of a hybrid's correction to the bands, 3 runs: 2 s each on 4 vCPUs (AMD EPYC), summing to 6 s.", "HSE06+SOC single point with band energies, 2 runs (8 atoms, 24 k-points, light settings): 2.1 min (bands at 15 k-points) and 3.1 min (bands at 18 k-points) on 16 vCPUs (AMD EPYC).", "BoltzTraP2, band interpolation and Boltzmann transport (8 atoms, 14 bands, 613 irreducible k-points): 34 s on 4 vCPUs (AMD EPYC).", "BoltzTraP2, band interpolation and search for valleys (8 atoms, 14 bands, 613 irreducible k-points): 28 s on 4 vCPUs (AMD EPYC).", "Together these used 2.8 vCPU-hours."]}}